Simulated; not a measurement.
{"formula": "PaBe13", "space_group": "Fm-3c", "property": "electric field gradients and quadrupole couplings", "method": {"name": "r²SCAN", "program": "dft", "known_error": "In our tests on 74 crystals, 83 quadrupole couplings of various elements lay typically 10% from the measured ones, and within 25% four times in five, though small ones can be far off."}, "notes": ["The gradients are for atoms at rest. Vzz is the tensor's principal value of largest size. A coupling is the size of eQVzz/h, for the isotope's tabulated quadrupole moment Q (Stone, IAEA, INDC(NDS)-0833, 2021). A site's number counts its element's sites in the structure's order.", "Spin–orbit coupling is left out, which can move the gradients at and beside Pa. In our tests it moved some heavy elements' by next to nothing, and Bi's in Bi₂Se₃ by over half.", "The remaining notes are on the crystal's structure and ground state.", "Few compounds of Pa have been made, so a missing competing phase is likelier than usual.", "DFT can miss strong correlation in the 5f bands of protactinium, so the real states at the Fermi level may be quite different."], "structure": {"cell": {"a": 10.203}, "sites": [["Pa", "8a", 0.25, 0.25, 0.25], ["Be", "8b", 0, 0, 0], ["Be", "96i", 0, 0.1152, 0.1758]], "relaxed_in": "r²SCAN", "starting_structure": "a calculated one from the Materials Project"}, "values": {"sites": {"Pa": {"Vzz_1e21_V_per_m2": 0.0}, "Be1": {"Vzz_1e21_V_per_m2": 0.0}, "Be2": {"Vzz_1e21_V_per_m2": 0.14, "asymmetry": 0.17, "Vzz_axis": "along ⟨100⟩ (towards a neighbouring Be)", "isotope": "9Be", "quadrupole_coupling_size_MHz": 0.182, "highest_NQR_line_MHz": 0.091}}}, "ground_state": {"method": "r²SCAN", "program": "dft", "energy_above_hull_meV_per_atom": 0, "magnetic_order": "none"}, "run_times": {"this_property": ["r²SCAN single point with electric field gradients, 2 runs (28 atoms): 10 s (6×6×6 k-mesh) and 11 s (7×7×7 k-mesh) on 4 vCPUs (AMD EPYC)."]}}